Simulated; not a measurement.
{"formula": "NbO2", "space_group": "P2_1/c", "property": "magnetic ground state among collinear orders", "method": {"name": "r²SCAN", "program": "dft", "known_error": "On oxides and halides that come out as metals without a U in our tests, it told rightly whether a magnet has a net moment or is an antiferromagnet in 25 of 44, and gave moments to 32 of 38 that have no magnetic order. Its competing phases and elements may have used any of our builds. Put on one zero, their energies agreed within 0.13 meV per atom in nine of ten, but about one magnetic run in fifty ended in another state."}, "caution": "Some of these results are doubtful; see the notes after them.", "structure": {"cell": {"a": 5.093, "b": 4.862, "c": 5.685, "beta": 92.81}, "sites": [["Nb", "4e", 0.2299, 0.02, 0.1279], ["O", "4e", 0.1051, 0.7404, 0.8667], ["O", "4e", 0.4082, 0.2091, 0.8743]], "relaxed_in": "r²SCAN", "starting_structure": "a calculated one from the Open Quantum Materials Database"}, "values": {"magnetic_order": "none", "kind_of_order_is_decided_in_this_method": true, "net_moment_μB_per_formula_unit": 0.0}, "ground_state": {"method": "r²SCAN", "program": "dft", "energy_above_hull_meV_per_atom": 43}, "notes_on_the_results": {"notes": ["The crystal's relaxation began in space group Pbcn with 12 atoms in the primitive cell, and didn't keep that symmetry.", "The crystal lies 43 meV per atom above another structure of this formula, one from the Materials Project in space group I4_1/a.", "No lower state came from starting with parallel or opposed spins.", "The ground state's bands, in r²SCAN, touch or overlap only slightly, and that functional can close a real gap."]}}